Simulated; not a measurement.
{"title": "Cl₂ breaking the Si–O back bond of (*O)₂SiF₂, on amorphous SiO₂ with 1.4 free OH per nm² (after 1 HF), at site 1", "sort": "cleavage of a back bond", "process": "chemical etching, by neutral molecules or atoms in a vacuum, with no ions, light or solvent", "equation": "(*O)₂SiF₂ + Cl₂(g) → (*O)SiClF₂ + *OCl", "notation": "A star marks an atom that is bound to the rest of the solid, a dot a dangling bond, and (g) one molecule or atom in the gas.", "surface": "amorphous SiO₂ with 1.4 free OH per nm². On the reacting Si atom, F took the place of OH. The surface had already been through (*O)₃SiF + HF(g) → (*O)₂SiF₂ + *OH. Each earlier step gave the lowest such product that a search found, whatever its barrier. The values are those of this slab's site 1 alone, and a glass's other sites can differ widely, even with the same formula.", "molecules": ["Cl₂, chlorine"], "series": [{"series": "A molecule breaks one of a surface atom's bonds (the proton's relay: none; the surface: amorphous SiO₂ with 1.4 free OH per nm²; the site: 1; the bond: to *O (a back bond); the atom's end groups: F₂; the atom's bonds to the solid: 2; the earlier steps: 1 × HF)", "what_changes": "the etchant", "here": "Cl₂"}, {"series": "A molecule breaks one of a surface atom's bonds (the etchant: Cl₂; the proton's relay: none; the atom's end groups: F₂; the atom's bonds to the solid: 2; the earlier steps: 1 × HF; the kind of bond: one to the solid)", "what_changes": "the surface and its site", "here": "amorphous SiO₂ with 1.4 free OH per nm²; site 1; (*O)₂SiF₂; bond to *O (a back bond)"}, {"series": "A molecule breaks one of a surface atom's bonds (the etchant: Cl₂; the proton's relay: none; the surface: amorphous SiO₂ with 1.4 free OH per nm²; the site: 1; the atom's end groups at first: F; the kind of bond: one to the solid; the earlier steps' gas: HF)", "what_changes": "the number of earlier steps on that atom", "here": "1, (*O)₂SiF₂, bond to *O (a back bond)"}], "method": {"slab": "The slab was cut from a glass that the learned potential PET-MAD-S 1.6 quenched from the melt, and that r²SCAN+rVV10 relaxed to zero stress. Its lower part is held, and the cut bonds there are capped with H or OH. That potential chose which silanols to condense, and annealed the top, and r²SCAN+rVV10 then chose among several forms. For this record DFT relaxed all but the 34 held atoms of the slab's 96 (Si₂₉H₈O₅₇F₂), in a periodic cell of 12.05 by 12.04 Å at 91° (1.45 nm²) that is 25 Å high. The cell's sides and the held atoms' places were set beforehand, with our DFT code, another plane-wave PAW code.", "dft": "Plane-wave PAW DFT in VASP 6.6.1, with a cutoff of 500 eV, the Γ point alone, Gaussian smearing of 0.01 eV and a dipole correction. Each gas is one molecule in a box, at the same cutoff. The PAW datasets are VASP's Cl_h, F_GW_new, H_GW, O_GW_new and Si, whose projectors are applied in real space on slabs. Structures were converged on r²SCAN+rVV10's own forces, to 0.03 eV/Å unless a doubt says otherwise, by our optimiser, in which a learned potential only chooses the next point. Each energy is then a single point from a fresh start, with its total moment held at a whole number. Where a closed shell on a slab had orbitals that polarise easily, or a narrow gap, a start with opposed moments was tried too, and a triplet if that won, if the gap was narrow or, in r²SCAN+rVV10, if one atom had filled and empty levels close together. A molecule with a small gap was tried at other total moments. Other methods began from r²SCAN+rVV10's moments, and on a slab kept an open shell's total. The lowest state is given, and that search can miss a lower one. The values in HSE06-D3(BJ), rev-vdW-DF2 and RPBE are such single points on r²SCAN+rVV10's structures, and not those methods' own minima or saddles. RPBE has no dispersion term, so can put a state that dispersion binds, as it does a large adsorbed molecule, far too high. Short launches in RPBE start each run, seed its spins, and print the charges of r²SCAN+rVV10's orbitals, which they then hold still. Their energies and forces, of which VASP can warn, aren't used. HSE06's exact exchange is on VASP's coarser grid (PRECFOCK = Fast), which by an estimate puts about 1% of such cases off by 0.02 to 0.05 eV, or over 10% of a small value.", "search": "Paths were searched with the potential PET-MAD (PET-MAD-S 1.6, learned from r²SCAN without spin), with D3(BJ) added. From 2 choices of reacting atoms it relaxed 161 poses with the bonds half made, tried to climb from 11 of them to saddles, and drove the bonds from 16 other starts, and found 11 paths, repeats included. 3 of the lowest paths were then tried in DFT. The record gives one that runs downhill from the gas if there is one, and otherwise the lowest, preferring those without side reactions. Each saddle has a negative curvature in DFT, and was followed down on both sides. A lower path, or another reaction altogether, may exist. Any barrier between the gas and the path's start wasn't searched for in DFT. Beside those counts, a second search from 29 new starts, with another learned potential, offered DFT no further path. Paths that begin after some other reaction were refused. That was so for 2 of the first search's tries, so another reaction may come first. The lowest product was also sought by a second search, from new starts.", "clusters": "A value “on a cluster” is the slab's in HSE06-D3(BJ), plus the named method's less HSE06-D3(BJ)'s on H14Cl2F2O7Si5, which is cut from each structure around the reacting atoms, with H on its 14 cut bonds. A gas is its own cluster. Those runs are PySCF's, all-electron and scalar-relativistic (X2C), with density fitting and no counterpoise correction. The functionals are in x2c-TZVPPall with added diffuse functions, and the VV10 and rVV10 terms are evaluated on densities that were converged without them. Whatever the cluster leaves out, such as most of a molecule's binding by dispersion, stays the hybrid's. As a test of the cut, the change from r²SCAN+rVV10 to HSE06-D3(BJ) in the barrier differs by 0.02 eV between cluster and slab, or 1% of that value. In six steps of deposition, ωB97M-V's values on a cluster lay a mean 0.07 eV (6%) from its values on the whole slab in our DFT code, mostly binding more, and 0.19 eV (25%) for one adsorption.", "zero_point_terms": "They are harmonic, from the vibrations of 8 atoms at and around the reacting bonds, with all the others held. DFT's are from central differences of 0.03 Å, which soften the turning of an X–H, so that a free H₂'s or HF's reads up to about 200i cm⁻¹. "}, "known_errors": ["Where 17 saddles from the same search were set against experiments, mostly for small molecules on silicon and metals, r²SCAN+rVV10's energy from the gas was off by 0.38 eV on average (70% of their mean size), and too low in 16. Against seven measured activation energies of eliminations from silanes, halodisilanes and germanes in the gas, r²SCAN+rVV10 with zero-point terms was off by 0.18 eV on average (8%), and missed our mark on the changes between like reactions (0.28 eV off, or about 100% of their mean size). On those molecules ωB97M-V (7%) and CCSD(T) (5%) met our marks. The highest step of one atom's removal didn't predict the measured activation energies of eight whole etches of Si and SiO₂, and missed our mark. Three of those, all by halogens or their atoms, had a stage for which no path to a stable product was found, and the other five were off by 0.8 eV on average (about 80%). These checks, and any counts of repeated searches, are from calculations in our DFT code, another code. The quickest 26 of 28 steps that were searched afresh in both codes had the same sort of outcome, though in one a search found only a part of the path. Their r²SCAN+rVV10 barriers and other energies differed by a mean 0.018 eV (under 2%), and by at most 0.05 eV but for two reaction energies (0.13 and 0.28 eV), whose searches probably found different products. The other 2 weren't compared.", "In a random 44 steps with a whole barrier, a harder search from another seed moved that by a mean 0.04 eV (3%), and lowered no highest saddle by over 0.05 eV, but in two it found only a barrier 0.3 or 0.5 eV (5 or 48%) higher. Of eight with a partial or stray path, it lowered one by 1.05 eV (75% of those barriers' mean). Of 11 with no barrier, it gave a saddle in one. ", "Energies are electronic ones, extrapolated to no smearing, with no zero-point, thermal or entropy terms and no spin–orbit coupling. They hold for this slab and coverage, and the slab's size wasn't varied for this case.", "A surface that earlier steps prepared may not be in its lowest form. "], "doubts": ["In this step both of the molecule's halves form new bonds. A step in which one atom is taken and the rest escapes as a radical wasn't searched, and may be easier.", "This is one patch of 1.5 nm² of one glass, whose sites differ from each other and from other patches'. It has strained small rings, and hollows about 5 Å deep. Its two silanols are a vicinal pair, with no hydrogen bond. One top Si is strongly flattened, and may be unusually reactive.", "Some of these results are doubtful; see the notes after them."], "reacting_bonds": {"mechanism_searched": "The reacting Si atom gains Cl, and the O atom from which it parts gains Cl.", "site_and_mechanism": "directly", "bonds_to_form": ["Si79–Cl97", "O68–Cl98"], "bonds_to_break": ["Cl97–Cl98", "Si79–O68"]}, "outcome": "One saddle was found on the path.", "values": [{"quantity": "barrier", "definition": "The energy of the saddle less that of the adsorbed complex. The path itself starts 0.08 eV above the latter, and no barrier between those two was calculated.", "eV": {"r²SCAN+rVV10": 2.81, "HSE06-D3(BJ)": 3.08, "rev-vdW-DF2": 2.53, "RPBE": 2.72, "ωB97M-V on a cluster": 3.37}, "agreement": "The slab's 3 methods with dispersion span 0.55 eV, or 20% of r²SCAN+rVV10's value.", "zero_point_term_to_add_eV": {"r²SCAN+rVV10": -0.02}}, {"quantity": "saddle's energy from the gas", "definition": "The energy of the saddle less that of the reactants apart. It's negative where the saddle lies below the gas's level.", "eV": {"r²SCAN+rVV10": 2.43, "HSE06-D3(BJ)": 2.71, "rev-vdW-DF2": 2.18, "RPBE": 2.92, "ωB97M-V on a cluster": 3.01}, "agreement": "The slab's 3 methods with dispersion agree on the sign, and span 0.53 eV, or 22% of r²SCAN+rVV10's value. RPBE, without dispersion, has the same sign as r²SCAN+rVV10.", "zero_point_term_to_add_eV": {"r²SCAN+rVV10": 0.0}}, {"quantity": "reverse barrier", "definition": "The energy of the saddle less that of the path's end.", "eV": {"r²SCAN+rVV10": 1.9, "HSE06-D3(BJ)": 2.19, "rev-vdW-DF2": 1.72, "RPBE": 1.92, "ωB97M-V on a cluster": 2.49}, "agreement": "The slab's 3 methods with dispersion span 0.47 eV, or 25% of r²SCAN+rVV10's value.", "zero_point_term_to_add_eV": {"r²SCAN+rVV10": 0.0}}, {"quantity": "largest rise", "definition": "Each method's own largest rise from one state to a later one, between the reactants and the products, among the states that it calculated. In r²SCAN+rVV10 it's from the adsorbed complex to the saddle.", "eV": {"r²SCAN+rVV10": 2.81, "HSE06-D3(BJ)": 3.08, "rev-vdW-DF2": 2.53, "RPBE": 2.92, "ωB97M-V on a cluster": 3.37}, "agreement": "The slab's 3 methods with dispersion span 0.55 eV, or 20% of r²SCAN+rVV10's value.", "zero_point_term_to_add_eV": {"r²SCAN+rVV10": -0.02}}, {"quantity": "adsorption energy", "definition": "The energy of the adsorbed complex less that of the reactants apart. It's negative where the gas binds, before it reacts. Only places near the reacting sites were searched.", "eV": {"r²SCAN+rVV10": -0.38, "HSE06-D3(BJ)": -0.38, "rev-vdW-DF2": -0.35, "RPBE": 0.2, "ωB97M-V on a cluster": -0.36}, "agreement": "The slab's 3 methods with dispersion agree on the sign, and span 0.03 eV, or 8% of r²SCAN+rVV10's value. RPBE, without dispersion, has the opposite sign to r²SCAN+rVV10.", "zero_point_term_to_add_eV": {"r²SCAN+rVV10": 0.02}}, {"quantity": "reaction energy", "definition": "The energy of the path's end less that of the reactants apart. It's negative where the step releases energy. The product is the minimum in which this path ends, and may not be the lowest.", "eV": {"r²SCAN+rVV10": 0.53, "HSE06-D3(BJ)": 0.51, "rev-vdW-DF2": 0.46, "RPBE": 1.0, "ωB97M-V on a cluster": 0.53}, "agreement": "The slab's 3 methods with dispersion agree on the sign, and span 0.07 eV, or 13% of r²SCAN+rVV10's value. RPBE, without dispersion, has the same sign as r²SCAN+rVV10.", "zero_point_term_to_add_eV": {"r²SCAN+rVV10": 0.0}}], "rate_constants": {"about": "log₁₀ of rates in s⁻¹ over one saddle at one site, by harmonic transition-state theory. Each takes its method's energies, and r²SCAN+rVV10's quantum vibrations of the atoms that the zero-point terms cover, with those under 50 cm⁻¹ raised to that. The spread is that of the methods with dispersion. It isn't the whole error, since tunnelling, other paths, anharmonic motion and the other atoms' entropy are left out. None is given where a barrier is too low for the theory, or from a molecule that the method binds by under 3kT. They haven't been checked against measurements, and aren't rates of growth or etching.", "tables": [{"of": "From the gas over the saddle. It's for a free site and an ideal gas at 1 Torr, and holds while adsorbed molecules mostly desorb again. None is given where they would mostly fill the site. ", "rates": [{"celsius": 25, "log10_per_second": {"r²SCAN+rVV10": -39.5, "HSE06-D3(BJ)": -44.2, "rev-vdW-DF2": -35.3, "RPBE": -47.9, "ωB97M-V on a cluster": -49.4}, "spread_in_decades": 14.1}, {"celsius": 250, "log10_per_second": {"r²SCAN+rVV10": -21.6, "HSE06-D3(BJ)": -24.3, "rev-vdW-DF2": -19.3, "RPBE": -26.4, "ωB97M-V on a cluster": -27.3}, "spread_in_decades": 8.0}, {"celsius": 600, "log10_per_second": {"r²SCAN+rVV10": -12.0, "HSE06-D3(BJ)": -13.6, "rev-vdW-DF2": -10.6, "RPBE": -14.8, "ωB97M-V on a cluster": -15.4}, "spread_in_decades": 4.8}]}, {"of": "From the adsorbed complex over the saddle. The molecule can desorb instead, so this doesn't rank gases by how readily they react. ", "rates": [{"celsius": 25, "log10_per_second": {"r²SCAN+rVV10": -35.5, "HSE06-D3(BJ)": -40.1, "rev-vdW-DF2": -30.8, "RPBE": null, "ωB97M-V on a cluster": -45.0}, "spread_in_decades": 14.2}, {"celsius": 250, "log10_per_second": {"r²SCAN+rVV10": -15.2, "HSE06-D3(BJ)": -17.9, "rev-vdW-DF2": -12.6, "RPBE": null, "ωB97M-V on a cluster": -20.7}, "spread_in_decades": 8.1}, {"celsius": 600, "log10_per_second": {"r²SCAN+rVV10": -4.5, "HSE06-D3(BJ)": -6.0, "rev-vdW-DF2": -2.8, "RPBE": null, "ωB97M-V on a cluster": -7.7}, "spread_in_decades": 4.9}]}, {"of": "Backwards from the path's end over the saddle.", "rates": [{"celsius": 25, "log10_per_second": {"r²SCAN+rVV10": -20.3, "HSE06-D3(BJ)": -25.3, "rev-vdW-DF2": -17.3, "RPBE": -20.7, "ωB97M-V on a cluster": -30.3}, "spread_in_decades": 13.0}, {"celsius": 250, "log10_per_second": {"r²SCAN+rVV10": -6.6, "HSE06-D3(BJ)": -9.4, "rev-vdW-DF2": -4.9, "RPBE": -6.8, "ωB97M-V on a cluster": -12.3}, "spread_in_decades": 7.4}, {"celsius": 600, "log10_per_second": {"r²SCAN+rVV10": 0.7, "HSE06-D3(BJ)": -1.0, "rev-vdW-DF2": 1.7, "RPBE": 0.6, "ωB97M-V on a cluster": -2.7}, "spread_in_decades": 4.4}]}]}, "notes": ["A separate search over sites and conformers found no product of this equation alone that lies more than 0.05 eV below this path's."], "states": {"about": "All of these are r²SCAN+rVV10's, unless a key names another method. An atom's number is its place in the cell, and a bonded neighbour is any atom within about 1.3 times the sum of the covalent radii, which at a saddle can be a mere contact. Energies count from the surface before the step, with any arriving gas far away. An imaginary wavenumber is from DFT's curvature along a direction that the optimiser's model gave, so its size is roughly a lower limit. A slab's gap and edges are those of the whole thin slab at its k-points, surface states and underside included, so they aren't the material's own. Where a molecule has no bound empty level, its LUMO is a state of its box. The dipole is the whole cell's, and is positive where its positive end is on top. Bader's charges are from VASP's smooth valence density, in basins that critic2 found, and in tests lay up to 0.23 e from those of our DFT code (about 6% of Si's, and 10% of H's). ", "in_order": [{"state": "the surface before the step", "is": "a minimum", "lengths_Å": {"Si79–O68": 1.61}, "bonded_neighbours_Å": {"O68": "Si79 1.61, Si62 1.63", "Si79": "F95 1.58, F94 1.58, O70 1.59, O68 1.61"}, "bader_charges_e": {"O68": -1.62, "Si79": 3.26}, "gap_eV": {"r²SCAN+rVV10": 6.0, "HSE06-D3(BJ)": 7.12}, "band_edges_from_the_vacuum_eV": {"r²SCAN+rVV10": {"highest_filled": -8.19, "lowest_empty": -2.19}, "HSE06-D3(BJ)": {"highest_filled": -9.14, "lowest_empty": -2.01}}, "dipole_e_Å": -0.59, "angles_deg": {"Si79–O68–Si62": 130}}, {"state": "the arriving gas", "is": "a molecule of Cl₂", "lengths_Å": {"Cl97–Cl98": 1.99}, "bonded_neighbours_Å": {"Cl97": "Cl98 1.99", "Cl98": "Cl97 1.99"}, "bader_charges_e": {"Cl97": 0.0, "Cl98": 0.0}, "homo_lumo_gap_eV": {"r²SCAN+rVV10": 3.5, "HSE06-D3(BJ)": 4.8}}, {"state": "the adsorbed complex", "is": "a minimum off the path, the lowest that was found with the gas whole, which may lie at another site", "energy_eV": -0.38, "lengths_Å": {"Cl97–Cl98": 2.0, "Cl97–O65": 2.8, "Cl97–Si41": 3.56}, "bonded_neighbours_Å": {"Si41": "O40 1.62, O53 1.63, O29 1.64, O56 1.66", "O65": "Si47 1.60, Si71 1.66", "Cl97": "Cl98 2.00", "Cl98": "Cl97 2.00"}, "bader_charges_e": {"Si41": 3.25, "O65": -1.61, "Cl97": 0.0, "Cl98": -0.01, "sum over the atoms from the gas": -0.01}, "gap_eV": {"r²SCAN+rVV10": 3.57, "HSE06-D3(BJ)": 4.89}, "dipole_e_Å": -0.59}, {"state": "the path's start", "is": "a minimum", "energy_eV": -0.3, "lengths_Å": {"Si79–Cl97": 4.73, "O68–Cl98": 4.17, "Cl97–Cl98": 1.99, "Si79–O68": 1.61}, "other_bonds_since_the_reactants": "O50–Si71 formed"}, {"state": "the saddle", "is": "a saddle", "energy_eV": 2.43, "lengths_Å": {"Si79–Cl97": 3.31, "O68–Cl98": 2.08, "Cl97–Cl98": 2.16, "Si79–O68": 2.5}, "angles_deg": {"Cl98–Cl97–Si79": 40, "O68–Si79–Cl97": 92, "Cl97–Cl98–O68": 172, "Si79–O68–Cl98": 55}, "bonded_neighbours_Å": {"O68": "Si62 1.62", "Si79": "F95 1.56, F94 1.56, O70 1.58, Cl98 2.16", "Cl97": "Cl98 2.16", "Cl98": "Si79 2.16, Cl97 2.16"}, "bader_charges_e": {"O68": -1.27, "Si79": 3.2, "Cl97": -0.18, "Cl98": -0.11, "sum over the atoms from the gas": -0.29}, "gap_eV": {"r²SCAN+rVV10": 3.23, "HSE06-D3(BJ)": 4.46}, "dipole_e_Å": -0.6, "other_bonds_since_the_reactants": "O50–Si71 formed"}, {"state": "the path's end", "is": "a minimum", "energy_eV": 0.53, "lengths_Å": {"Si79–Cl97": 2.02, "O68–Cl98": 1.7, "Cl97–Cl98": 3.97, "Si79–O68": 4.97}, "bonded_neighbours_Å": {"O68": "Si62 1.66, Cl98 1.70", "Si79": "F94 1.57, F95 1.58, O70 1.59, Cl97 2.02", "Cl97": "Si79 2.02", "Cl98": "O68 1.70"}, "bader_charges_e": {"O68": -1.02, "Si79": 3.2, "Cl97": -0.74, "Cl98": 0.21, "sum over the atoms from the gas": -0.54}, "gap_eV": {"r²SCAN+rVV10": 3.97, "HSE06-D3(BJ)": 5.49}, "dipole_e_Å": -0.76, "other_bonds_since_the_reactants": "O50–Si71 formed"}]}, "structures": {"about": "Positions in Å of the reacting groups and the atoms that hold them, with the vacuum along +z. The minima and saddles are r²SCAN+rVV10's. The slab is periodic in its plane, so two bonded atoms may be printed a cell apart.", "the path's start": "Si62 13.12 6.18 12.82; O68 11.54 5.95 13.15; O70 9.53 5.04 14.76; Si79 10.76 6.04 14.55; F94 11.78 5.79 15.73; F95 10.20 7.51 14.72; Cl97 11.62 1.79 16.46; Cl98 12.93 2.61 15.21", "the saddle": "Si62 13.04 6.20 12.80; O68 11.48 5.95 13.15; O70 8.90 5.66 15.48; Si79 10.36 6.24 15.36; F94 11.02 6.36 16.78; F95 10.31 7.66 14.72; Cl97 11.27 3.22 16.38; Cl98 11.47 4.52 14.66", "the path's end": "Si62 13.06 6.19 12.74; O68 11.40 6.09 12.66; O70 7.10 6.66 15.52; Si79 8.06 7.88 15.88; F94 7.21 9.07 16.44; F95 8.82 8.39 14.59; Cl97 9.45 7.37 17.25; Cl98 10.82 5.39 14.09"}, "notes_on_the_results": {"doubts": ["By the saddle, O50–Si71 formed too. The equation doesn't show that, and the energies include it."]}, "run_times": ["search for the lowest product with the learned potential PET-MAD and D3(BJ), 3 runs (96 to 98 atoms): 428 to 692 s each on 16 vCPUs (AMD EPYC, Intel Xeon).", "relaxations with the learned potential PET-MAD and D3(BJ) (96 atoms): 351 s on 8 vCPUs (AMD EPYC).", "search for the step's paths with the learned potential PET-MAD and D3(BJ) (98 atoms): 3,002 s on 16 vCPUs (AMD EPYC).", "starts for a second search with the learned potential PET-MAD and D3(BJ) (98 atoms): 456 s on 8 vCPUs (AMD EPYC).", "searches for saddles and their ends with a learned potential, and not DFT (98 atoms): 157 s on one shared H100.", "first guesses at the step's saddles with the learned potential PET-MAD and D3(BJ) (98 atoms): 255 s on 16 vCPUs (Intel Xeon).", "relaxations with a learned potential, and not DFT (98 atoms): 68 s on one shared H100.", "checks of the proposed structures with the learned potential PET-MAD and D3(BJ) (98 atoms): 26 s on 8 vCPUs (AMD EPYC).", "single points of a molecule or a capped cluster in HSE06-D3(BJ), ωB97M-V, r²SCAN+rVV10, in a triple-zeta basis, in PySCF, 4 runs (28 to 30 atoms): 267 to 393 s each on 16 vCPUs (AMD EPYC, Intel Xeon).", "single points of a molecule or a capped cluster in HSE06-D3(BJ), ωB97M-V, r²SCAN+rVV10, in a triple-zeta basis, in PySCF (2 atoms): 11 s on 8 vCPUs (Intel Xeon)."]}